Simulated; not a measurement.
{"formula": "InSb", "space_group": "F-43m", "property": "an insulator's quasiparticle gap, with spin–orbit coupling", "method": {"name": "G₀W₀ with spin–orbit coupling, starting from the crystal as relaxed in r²SCAN+rVV10", "program": "dft", "run_in": "G₀W₀ with spin–orbit coupling", "as_run": ["G₀W₀ from r²SCAN, by the DFT code, on the structure that r²SCAN+rVV10 relaxed in the DFT code, with the screening's full dependence on frequency and without phonons."], "in_general": "One step of many-body perturbation theory corrects the band edges, usually r²SCAN's. With elements beyond Ni, each then moves as spin–orbit coupling moves it in r²SCAN. Excitons and phonons are left out. On 23 heavy-atom crystals it missed measured gaps by 0.2 eV on average and 0.9 at worst, mostly too wide. Beyond those, CsF's was 0.8 too narrow. Copper's filled d levels make gaps about 1 eV too narrow, probably partly because our basis is incomplete. The DFT code calculates the quasiparticle levels, and r²SCAN's with and without the coupling. Our own scripts extrapolate the first in plane waves and k-points, interpolate them onto the crystal's denser bands, and add the coupling's effect."}, "caution": "Some of these results are doubtful; see the notes after them.", "structure": {"cell": {"a": 6.522}, "sites": [["In", "4a", 0, 0, 0], ["Sb", "4c", 0.25, 0.25, 0.25]], "relaxed_in": "r²SCAN+rVV10", "starting_structure": "a measured one from the Crystallography Open Database"}, "values": {"band_gap_by_G₀W₀_plus_r²SCAN's_shift_by_spin–orbit_coupling_in_eV": null, "least_direct_gap_by_G₀W₀_plus_r²SCAN's_shift_by_spin–orbit_coupling_in_eV": null, "excess_of_the_least_direct_gap_over_the_band_gap_by_G₀W₀_plus_r²SCAN's_shift_by_spin–orbit_coupling_in_eV": null}, "notes_on_the_results": {"notes": ["G₀W₀ from r²SCAN, by the DFT code, on the structure that r²SCAN+rVV10 relaxed in the DFT code, with the screening's full dependence on frequency and without phonons.", "Band gap by G₀W₀, without spin–orbit coupling: 0.25 eV, direct, at Γ.", "The gap with the coupling isn't given as a value. The coupling leaves r²SCAN with little or no gap. Adding its shifts all the same would leave 0.13 eV, which may be far out and doesn't count as a result.", "In r²SCAN without rVV10, G₀W₀'s two edge states lie 0.12 eV apart. With bare exact exchange in place of r²SCAN's exchange and correlation they would lie 4.7 eV apart, so screening takes back 4.4 eV. The quasiparticles' weights Z are 0.76 at the top and 0.78 at the bottom.", "Convergence: 125 k-points, with the screening and the empty bands cut off at 100 eV, give an unconverged 0.37 eV. Extrapolating the mesh, from 64 and 125 points, changes that by −0.02 eV. Extrapolating the basis, by runs with harder PAW files and cutoffs of up to 600 eV on a coarser mesh, changes it by −0.10 eV. The numerical error is about ±0.06 eV, mostly from the basis.", "So narrow a gap in r²SCAN screens too strongly, and one step of GW from it is unreliable."], "on_the_method": {"caveats": ["The numerical error is about ±0.06 eV, mostly from the basis."]}}, "run_times": {"this_calculation": ["G₀W₀@r²SCAN quasiparticle energies with their ground state, 6 runs (2 atoms): from 3 s (2×2×2 k-mesh, 171 bands, 100 eV screening cutoff) to 9.7 min (3×3×3 k-mesh, 1,281 bands, 400 eV screening cutoff) on 4 vCPUs (Intel Xeon), summing to 12 min.", "G₀W₀@r²SCAN quasiparticle energies with their ground state (2 atoms, 3×3×3 k-mesh, 2,335 bands, 600 eV screening cutoff): 28 min on 16 vCPUs (Intel Xeon).", "r²SCAN+rVV10 single point with band energies, 2 runs (2 atoms, 7×7×7 k-mesh): 3 s (bands at 12 k-points) and 8 s (bands at 1 k-point) on 4 vCPUs.", "r²SCAN single point, 2 runs (2 atoms): 2 s (5×5×5 k-mesh) and 2 s (8×8×8 k-mesh) on 4 vCPUs (Intel Xeon).", "r²SCAN single point with band energies, 4 runs (2 atoms, 7×7×7 k-mesh): from 2 s (bands at 2 k-points) to 3 s (bands at 72 k-points) on 4 vCPUs (Intel Xeon), summing to 9 s.", "r²SCAN+SOC single point with band energies (2 atoms, 6×6×6 k-mesh, with a search for the band edges over many further k-points): 9 s on 4 vCPUs (Intel Xeon).", "Together these used 8.3 vCPU-hours."]}}